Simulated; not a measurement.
{"property": "core-level binding energies and their shifts (XPS)", "surface": "bare NiSi(010), in the setting Pnma, whose b is the shortest axis", "species": "CF3COOH (trifluoroacetic acid), adsorbed whole. 1 of its O is bonded to 1 Si of the surface; 1 of its C is bonded to 1 Si of the surface; 1 of its O is bonded to 1 Ni of the surface.", "structure_from": "r²SCAN+rVV10 in our DFT code relaxed it, after a search with a learned potential. It's the lowest structure found in which the adsorbate stays whole, but the search also met a lower product of a reaction. In that functional it lies at -2.36 eV from the clean slab and the free adsorbate.", "series": ["Core levels after adsorption of the carboxylic acids, RCOOH, on bare NiSi(010), in the setting Pnma, whose b is the shortest axis, changing the group R", "Core levels after adsorption of CF3COOH on bare silicides and aluminides, changing the compound"], "slab": "The slab was cut from the bulk crystal, with 5 atomic layers. The lowest 2 are held at the bulk's places. Here its cell has 40 Ni, 40 Si, 2 O, 2 C, 3 F and H in all, on 1.13 nm², which makes 0.89 of the added species per nm². This five-layer slab takes a (1×2) distortion of up to 0.5 Å, which is calculated and not a measured one, and an adsorbate can change it. The clean face is metastable, as a rearranged form of a slab of 80 atoms lies about 0.1 eV lower in r²SCAN+rVV10.", "definition": "A binding energy is the energy that takes one electron out of that atom's core shell, with the other electrons relaxed and the nuclei held, as in the main line of an X-ray photoelectron spectrum (XPS). It counts from the Fermi level. For a shift from a gas, the clean face's work function is added. A shift is this line less the other, so that a positive one is a higher binding energy. Its initial-state part is the change in the depth of the shell's Kohn–Sham level without a hole, and its final-state part is the rest, which is negative where the hole is better screened. Satellites, multiplets and vibrations are left out.", "method": "Plane-wave PAW DFT in VASP 6.6.1, in r²SCAN, RPBE and PBEsol, all on that one structure, with a cutoff of 450 eV, real-space projectors, Gaussian smearing of 0.15 eV, a shifted 3×3 mesh, and the Coulomb kernel cut off across the vacuum. The PAW files are Ni, Si_GW, O, C, F and H. Each energy is the difference of two self-consistent total energies, with and without the hole (ΔSCF). The hole is spherical and has no spin, and the rest of the core is frozen. The runs have no spin. The electron goes to the Fermi level. Our own classical correction, for a charge and its mirror image with the calculated dipole, takes out the repulsion of the hole's periodic images. Charges are Bader's, from critic2, and count the hole's own. They're only a rough guide to a shift, since a hole makes its atom's basin swell, and the border between two atoms of one element moves easily. So a species' gain of Bader electrons overstates what the hole draws from the slab, most of all where its atom is bonded to the surface. A bond here is a distance within about 0.4 Å of the sum of two covalent radii.", "scale": "The calculation gives only differences, so each functional is made to match one measured line of each element, which no shift depends on: O 1s at 539.9 eV in H2O gas (as given by Ozaki et al., 2016); C 1s at 290.84 eV in CH4 gas (as given by Wang and Chong, 2025); F 1s at 694.31 eV in HF gas (as given by Beach, 1985); Ni 2p3/2 at 852.8 eV from the Fermi level in NiAl (as given by Hsu et al., 1988); Si 2p3/2 at 107.1 eV in SiH4 gas (our estimate from the 107.3 eV that Ozaki et al., 2016 give for Si 2p, which we take for the doublet's centre).", "known_errors": "Our lab check was on faces of metals, clean and with atoms or small molecules. r²SCAN missed 19 measured shifts of the substrate's own top atoms by 0.07 eV on average, or 20% of their mean size (RPBE by 0.06 eV and PBEsol by 0.06 eV), and by 0.1 at most, and had the right sign in 15 of the 15 of 0.2 eV or more. It missed 34 binding energies by 0.20 eV on average, or 0.05% (RPBE by 0.26 eV and PBEsol by 0.27 eV), and by 0.7 at most. In a change of those from one species or surface to another it missed by 0.29 eV, or 23% of the changes' mean size. That met our own marks. It had no case like this one, with such a species on this sort of substrate, so these values' errors may be larger. The scale of Ni is set in a metallic crystal, and carries over to other materials less well. On such scales r²SCAN's binding energies of gases were off from measurements by -0.1 to +0.1 eV for Sn, -1.2 to -0.3 eV for Ti, -1.1 to -0.3 eV for Cr, +0.3 to +0.4 eV for Fe and +0.2 to +0.9 eV for Co (at most 0.3%), and no other element was tested. A distance between such a line and another element's has that error too, and shifts between like compounds should be surer. On the molecules by which we chose the PAW files, r²SCAN's shifts differed on average from those of all-electron PySCF, whose whole core relaxes, by 0.03 eV for O (2%; 8 molecules; 0.05 eV in the final-state part alone), 0.05 eV for C (1%; 10 molecules; 0.03 eV in the final-state part alone), 0.03 eV for F (3%; 8 molecules; 0.01 eV in the final-state part alone), 0.08 eV for Ni (8%; 3 molecules; 0.23 eV in the final-state part alone) and 0.18 eV for Si (7%; 6 molecules; 0.11 eV in the final-state part alone). In tests on Al, Cu or Ru, a line moved by 0.02 eV on average and 0.07 at most with the holes twice as far apart, at the same coverage (6 holes, in PBEsol); by 0.01 eV on average and 0.02 at most with a finer k-mesh (6 holes, in PBEsol); by 0.04 eV on average and 0.14 at most with a cutoff of 600 eV and exact projectors (6 holes, in r²SCAN). At the top of a tall species the holes' distance moved one by 0.11 eV. No thicker slab of a metal was tested. No shift of a surface species from a free molecule was checked against measurements, and such a one also has the error of the face's vacuum level. The lines are for this coverage, and include the field of the species in the other cells. In three PBEsol tests outside metals, a quarter of the coverage moved a line by 0.14 to 0.37 eV, or 14 to 27% of the species' change to the vacuum level. A line also depends on its structure: bonds 0.02 Å shorter moved one molecule's Hf 4f by 0.22 eV.", "substrate": {"about": "Its own lines are of a hole in a supercell of 96 atoms of the bulk crystal, at the slab's calculated lattice. The scales' crystals have lattices of their own, so even a pure metal's line can differ a little from the one that sets its scale.", "binding_energy_eV": {"Ni 2p3/2": {"r²SCAN": 853.74, "RPBE": 853.68, "PBEsol": 853.66}, "Si 2p3/2": {"r²SCAN": 99.57, "RPBE": 99.68, "PBEsol": 99.77}}, "clean_face's_work_function_eV": {"r²SCAN": 4.72, "RPBE": 4.54, "PBEsol": 4.73}, "work_function_with_the_species_in_r²SCAN_eV": 4.93}, "lines": [{"line": "O 1s", "atom": "O1", "which_is": "O in CF3COOH, bonded to C, and to Si of the surface", "atoms_like_it_with_itself": 1, "bond_lengths_ang": {"C": [1.38], "surface Si": [1.69]}, "height_over_the_clean_face's_outermost_heavy_atom_ang": 1.5, "binding_energy_eV": {"r²SCAN": 531.9, "RPBE": 531.84, "PBEsol": 532.0}, "shifts": [{"from": "free CF3COOH's O bonded to C", "eV": {"RPBE": -2.9, "PBEsol": -2.75}, "initial-state_part_in_r²SCAN_eV": 0.32, "final-state_part_in_r²SCAN_eV": -3.16}], "in_r²SCAN": {"bader_charge_without_and_with_the_hole_e": [-1.39, -0.83], "species'_gain_of_bader_electrons_with_the_hole": 0.42, "correction_for_the_hole's_images_already_included_eV": -0.02}}, {"line": "C 1s", "atom": "C2", "which_is": "C in CF3COOH, bonded to 2 O and C, and to Si of the surface", "atoms_like_it_with_itself": 1, "bond_lengths_ang": {"O": [1.38, 1.45], "C": [1.53], "surface Si": [2.0]}, "height_over_the_clean_face's_outermost_heavy_atom_ang": 1.7, "binding_energy_eV": {"r²SCAN": 287.3, "RPBE": 287.19, "PBEsol": 287.32}, "shifts": [{"from": "free CF3COOH's C bonded to 2 O and C", "eV": {"r²SCAN": -4.38, "RPBE": -4.29, "PBEsol": -4.19}, "initial-state_part_in_r²SCAN_eV": -0.75, "final-state_part_in_r²SCAN_eV": -3.63}], "in_r²SCAN": {"bader_charge_without_and_with_the_hole_e": [0.6, -0.13], "species'_gain_of_bader_electrons_with_the_hole": 0.47, "correction_for_the_hole's_images_already_included_eV": -0.03}}, {"line": "F 1s", "atom": "F3", "which_is": "F in CF3COOH, bonded to C", "atoms_like_it_with_itself": 3, "bond_lengths_ang": {"C": [1.34]}, "height_over_the_clean_face's_outermost_heavy_atom_ang": 3.1, "binding_energy_eV": {"r²SCAN": 687.75, "RPBE": 687.68, "PBEsol": 687.69}, "shifts": [{"from": "free CF3COOH's F bonded to C", "eV": {"r²SCAN": -2.1, "RPBE": -2.14, "PBEsol": -2.12}, "initial-state_part_in_r²SCAN_eV": -0.28, "final-state_part_in_r²SCAN_eV": -1.82}], "in_r²SCAN": {"bader_charge_without_and_with_the_hole_e": [-0.67, 0.05], "species'_gain_of_bader_electrons_with_the_hole": 0.3, "range_of_the_like_atoms'_initial-state_shifts_from_this_one_eV": [-0.03, 0.04], "correction_for_the_hole's_images_already_included_eV": -0.17}}, {"line": "O 1s", "atom": "O4", "which_is": "O in CF3COOH, bonded to H and C, and to Ni of the surface", "atoms_like_it_with_itself": 1, "bond_lengths_ang": {"H": [0.97], "C": [1.45], "surface Ni": [2.12]}, "height_over_the_clean_face's_outermost_heavy_atom_ang": 1.9, "binding_energy_eV": {"r²SCAN": 533.17, "RPBE": 533.13, "PBEsol": 533.2}, "shifts": [{"from": "free CF3COOH's O bonded to H and C", "eV": {"r²SCAN": -3.47, "RPBE": -3.5, "PBEsol": -3.38}, "initial-state_part_in_r²SCAN_eV": -0.44, "final-state_part_in_r²SCAN_eV": -3.03}], "in_r²SCAN": {"bader_charge_without_and_with_the_hole_e": [-1.19, -0.77], "species'_gain_of_bader_electrons_with_the_hole": 0.43, "correction_for_the_hole's_images_already_included_eV": -0.03}}, {"line": "C 1s", "atom": "C5", "which_is": "C in CF3COOH, bonded to 3 F and C", "atoms_like_it_with_itself": 1, "bond_lengths_ang": {"F": [1.34, 1.34, 1.34], "C": [1.53]}, "height_over_the_clean_face's_outermost_heavy_atom_ang": 2.9, "binding_energy_eV": {"r²SCAN": 291.76, "RPBE": 291.5, "PBEsol": 291.54}, "shifts": [{"from": "free CF3COOH's C bonded to 3 F and C", "eV": {"r²SCAN": -2.66, "RPBE": -2.69, "PBEsol": -2.65}, "initial-state_part_in_r²SCAN_eV": -0.5, "final-state_part_in_r²SCAN_eV": -2.16}], "in_r²SCAN": {"bader_charge_without_and_with_the_hole_e": [1.84, 0.86], "species'_gain_of_bader_electrons_with_the_hole": 0.42, "correction_for_the_hole's_images_already_included_eV": -0.11}}, {"line": "Ni 2p3/2", "atom": "Ni6", "which_is": "surface Ni bonded to 4 Si, and to O of the species", "atoms_like_it_with_itself": 1, "bond_lengths_ang": {"Si": [2.2, 2.28, 2.31, 2.33], "species O": [2.12]}, "height_over_the_clean_face's_outermost_heavy_atom_ang": 0.1, "binding_energy_eV": {"r²SCAN": 852.78, "RPBE": 852.73, "PBEsol": 852.73}, "shifts": [{"from": "the substrate's own line", "eV": {"r²SCAN": -0.96, "RPBE": -0.95, "PBEsol": -0.94}, "initial-state_part_in_r²SCAN_eV": -0.93, "final-state_part_in_r²SCAN_eV": -0.03}], "in_r²SCAN": {"bader_charge_without_and_with_the_hole_e": [-0.36, 0.02], "correction_for_the_hole's_images_already_included_eV": 0.0}}, {"line": "Si 2p3/2", "atom": "Si7", "which_is": "surface Si bonded to 4 Ni and Si, and to C of the species", "atoms_like_it_with_itself": 1, "bond_lengths_ang": {"Ni": [2.31, 2.34, 2.35, 2.38], "Si": [2.53], "species C": [2.0]}, "height_over_the_clean_face's_outermost_heavy_atom_ang": 0.0, "binding_energy_eV": {"r²SCAN": 99.3, "RPBE": 99.4, "PBEsol": 99.51}, "shifts": [{"from": "the substrate's own line", "eV": {"r²SCAN": -0.27, "RPBE": -0.28, "PBEsol": -0.26}, "initial-state_part_in_r²SCAN_eV": -0.24, "final-state_part_in_r²SCAN_eV": -0.03}], "in_r²SCAN": {"bader_charge_without_and_with_the_hole_e": [0.84, -0.03], "correction_for_the_hole's_images_already_included_eV": 0.0}}, {"line": "Si 2p3/2", "atom": "Si8", "which_is": "surface Si bonded to 4 Ni and Si, and to O of the species", "atoms_like_it_with_itself": 1, "bond_lengths_ang": {"Ni": [2.28, 2.38, 2.4, 2.43], "Si": [2.47], "species O": [1.69]}, "height_over_the_clean_face's_outermost_heavy_atom_ang": 0.1, "binding_energy_eV": {"r²SCAN": 99.95, "RPBE": 99.99, "PBEsol": 100.09}, "shifts": [{"from": "the substrate's own line", "eV": {"r²SCAN": 0.38, "RPBE": 0.32, "PBEsol": 0.32}, "initial-state_part_in_r²SCAN_eV": 0.16, "final-state_part_in_r²SCAN_eV": 0.22}], "in_r²SCAN": {"bader_charge_without_and_with_the_hole_e": [1.0, 0.34], "correction_for_the_hole's_images_already_included_eV": 0.0}}], "agreement_of_the_functionals": {"shifts_whose_sign_they_agree_on": 8, "shifts_whose_sign_they_disagree_on": 0, "their_mean_span": "0.08 eV, or 4% of the shifts' mean size"}, "clean_face's_top_atoms'_binding_energies_in_r²SCAN_eV": ["Si bonded to 4 Ni and Si, 0.0 Å deep: 98.99", "Ni bonded to 4 Si, 0.0 Å deep: 852.90", "Si bonded to 5 Ni, 0.0 Å deep: 99.49", "Ni bonded to 5 Si, 0.1 Å deep: 852.82", "Ni bonded to 6 Si, 1.4 Å deep: 853.49", "Si bonded to 6 Ni and Si, 1.7 Å deep: 99.35", "Ni bonded to 6 Si, 2.0 Å deep: 853.55"], "structure": {"about": "In Å, with z along the outward normal. The atoms with lines are numbered, and the rest of the species and the slab's nearest atoms follow.", "cell_ang": [[10.179, 0.0, 0.0], [0.0, 11.095, 0.0], [0.0, 0.0, 21.0]], "atoms": ["O1 0.00 0.00 0.00", "C2 0.85 1.07 0.16", "F3 2.57 1.79 1.61", "O4 0.08 2.28 0.42", "C5 1.70 0.80 1.41", "Ni6 0.11 3.35 -1.41", "Si7 1.74 1.72 -1.51", "Si8 -0.61 -0.69 -1.42", "F 0.94 0.68 2.51", "F 2.39 -0.34 1.26", "H -0.75 2.03 0.86", "Si 1.07 4.25 -3.17", "Si -1.29 2.46 -2.97", "Ni -2.34 -2.18 -1.55", "Si -0.62 5.56 -1.54", "Ni 0.26 0.80 -3.08", "Ni 2.78 0.18 -2.95", "Ni -2.25 0.24 -2.87", "Ni 2.68 3.89 -1.66", "Ni 0.15 -2.98 -1.64", "Si 1.14 -1.41 -3.01", "Si 3.70 2.37 -2.97", "Ni -2.37 4.00 -1.63", "Si -1.42 -3.26 -3.22", "Si 1.88 1.35 -4.75", "Si -0.70 -0.36 -4.77", "Ni 2.67 -2.21 -1.57", "Ni 0.19 2.86 -4.81", "Si -3.22 1.84 -1.53", "Si 4.39 -0.82 -1.56"]}, "run_times": ["the ground state of a slab in VASP, in PBEsol and then RPBE and then r²SCAN (88 atoms): 1,364 s on 16 vCPUs (AMD EPYC).", "a core hole of a slab in VASP, in PBEsol and then RPBE and then r²SCAN, 8 runs (88 atoms): 1,074 to 2,374 s each on 16 vCPUs (AMD EPYC, Intel Xeon)."]}